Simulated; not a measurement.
{"formula": "BaCo2(AsO4)2", "space_group": "P-1", "property": "Bader charges", "method": {"name": "r²SCAN+U (U = 2.3 eV on Co), with Bader's analysis of the density", "program": "our DFT code", "known_error": "In our tests on over 100 crystals, our DFT code's and VASP's mean charges of an element differed by 0.01 e in the median, and by about 0.3 e at most, in perchlorates, where our DFT code's match a calculation with all the electrons."}, "notes": ["A Bader charge is not an oxidation state: in a salt it's usually smaller, and in an alloy it also counts how the atoms share the space.", "Our own script averages the atoms' charges, and gives any maximum of the density on a bond between two like atoms of a non-metal or metalloid to those atoms.", "The remaining notes are on the crystal's structure and ground state.", "In our tests on oxides, the gap in r²SCAN with a U missed measured ones by 0.5 eV on average, and was about as often too wide as too narrow.", "r²SCAN+U can choose the wrong magnetic order, or give one to a crystal that really has none."], "caution": "The crystal's structure or ground state is in some doubt; see the notes after the results.", "structure": {"cell": {"a": 5.393, "b": 5.602, "c": 6.804, "alpha": 76.73, "beta": 83.56, "gamma": 62.89}, "sites": [["Ba", "1a", 0, 0, 0], ["Co", "2i", 0.3098, 0.236, 0.3372], ["As", "2i", 0.3492, 0.3974, 0.7642], ["O", "2i", 0.0802, 0.7074, 0.6915], ["O", "2i", 0.3277, 0.2762, 0.0112], ["O", "2i", 0.3457, 0.585, 0.2864], ["O", "2i", 0.3542, 0.1538, 0.6453]], "relaxed_in": "r²SCAN+U (U = 2.3 eV on Co)", "starting_structure": "a calculated one from the Open Quantum Materials Database"}, "values": {"mean_charges_e": {"Ba": 1.67, "Co": 1.45, "As": 2.8, "O": -1.27}, "mean_basin_volumes_Å3": {"Ba": 23.8, "Co": 10.7, "As": 7.5, "O": 14.7}}, "ground_state": {"method": "r²SCAN+U", "program": "our DFT code", "energy_above_hull_meV_per_atom": 72, "magnetic_order": "antiferromagnetic"}, "notes_on_the_results": {"notes": ["The remaining notes are on the crystal's structure and ground state.", "The crystal lies 72 meV per atom above another structure of this formula, a measured one (COD 2219457) in space group R-3."]}, "run_times": {"this_property": ["Our DFT code, r²SCAN+U single point with Bader charges (26 atoms, 140 k-points, spin-polarised): 1.7 min on 16 vCPUs (Intel Xeon)."]}}